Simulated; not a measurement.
{"formula": "CaY3Ru", "space_group": "P2_1/m", "property": "magnetic ground state among collinear orders", "method": {"name": "r²SCAN", "program": "dft", "known_error": "On metals with no moment on V to Ni or in an f shell in our tests, it told rightly whether a magnet has a net moment or is an antiferromagnet in 4 of 7, gave moments to 7 of 18 that have no magnetic order, and made weak magnets' moments several times too large. Its competing phases and elements may have used any of our builds. Put on one zero, their energies agreed within 0.13 meV per atom in nine of ten, but about one magnetic run in fifty ended in another state."}, "notes": ["The moments are spins alone, and a site's is that within a sphere whose radius is about 0.4 of its atom's shortest bond.", "A label such as Y1 counts that element's sites, in the structure's order.", "The polarisation is averaged over about 0.1 eV."], "caution": "Some of these results are doubtful; see the notes after them.", "values": {"magnetic_order": "ferromagnetic", "kind_of_order_is_decided_in_this_method": false, "net_moment_μB_per_formula_unit": 0.32, "magnetisation_T": 0.025, "site_moments_μB": {"Y1": 0.07, "Y3": 0.07, "Ru": -0.07}, "spin_polarisation_at_fermi_level_percent": 10, "list_of_orders": [{"order": "weak moments", "energy_meV_per_magnetic_atom": 0}, {"order": "no moments", "energy_meV_per_magnetic_atom": 8.0}]}, "structure": {"cell": {"a": 9.043, "b": 3.727, "c": 9.25, "beta": 104.97}, "sites": [["Ca", "2e", 0.0243, 0.25, 0.1849], ["Y", "2e", 0.1981, 0.25, 0.5826], ["Y", "2e", 0.3394, 0.25, 0.9756], ["Y", "2e", 0.5964, 0.25, 0.6687], ["Ru", "2e", 0.5957, 0.25, 0.2384]], "relaxed_in": "r²SCAN", "starting_structure": "a calculated one from the Open Quantum Materials Database"}, "ground_state": {"method": "r²SCAN", "program": "dft", "energy_above_hull_meV_per_atom": 64}, "notes_on_the_results": {"notes": ["By their coarse meshes of k-points, the list's energies can be several meV off.", "The magnetic order is undecided, since a rougher run with opposed spins, which are slight within the atomic spheres, ended near or below parallel spins and wasn't followed up. The values are for the lowest of the other states. DFT often gives a metal weak moments that the real one lacks, so this one's may not be real.", "No state is clearly lower than this one, of those found from ten collinear starts. The list's distances and energies, per magnetic atom, are from rougher runs with fewer k-points, on the structure relaxed from parallel spins. With the two compared states relaxed and with the full k-points, the best other state, which has no moments, lies 7.2 meV per magnetic atom higher. One rougher run, whose opposed spins are slight within the atomic spheres, ended 0.6 meV per magnetic atom above parallel spins, and isn't counted among the other states. So parallel spins may lead by less or not at all. The atoms that count as magnetic here are 2/3 of the Y and all of the Ru."]}}